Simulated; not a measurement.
{"formula": "TiO(SO4)", "space_group": "Pnma", "property": "infrared spectrum", "method": {"name": "r²SCAN, from the harmonic vibrations at Γ and the Born charges", "program": "dft", "known_error": "In our tests of r²SCAN on 200 measured infrared and Raman lines of 41 crystals, half of the frequencies were within 1.6% and nine in ten within 7%, soft ones worst, but no intensity was compared with a measurement."}, "notes": ["By symmetry, the optical modes are 11Ag + 7B1g + 11B2g + 7B3g, seen in Raman spectra alone; 13B1u + 9B2u + 13B3u, seen in infrared spectra alone; and 10Au, seen in neither.", "Only a few kinds of bond are examined in naming a mode's motion, so it may also stretch others.", "The lines are at their harmonic, transverse frequencies, and a negative one is imaginary. Stability away from Γ wasn't calculated. Intensities are areas, averaged over directions and for a mole of the formula as it's written. A relative one has the largest as 100, and is null where symmetry forbids the line. Brackets give the direction of the field that is absorbed. Only the main shares of the kinetic energy are given.", "The remaining notes are on the crystal's structure and ground state.", "A real form can lie above another if it is made at high pressure or temperature. DFT can also misrank two forms, as r²SCAN puts rutile above anatase, and hcp Co above bcc.", "The gap in r²SCAN is typically 20 to 30% too narrow, by our tests."], "caution": "Some of these results are doubtful; see the notes after them.", "values": {"infrared_active_lines": 35, "strongest_line_cm-1": null, "as_calculated_for_the_unstable_structure": {"strongest_line_cm-1": 475, "its_intensity_km_per_mol": 2442, "total_intensity_km_per_mol": 13760, "highest_polar_longitudinal_frequency_cm-1": 1283, "lines": [{"frequency_cm-1": -87, "symmetry": "Au", "relative_intensity": null, "raman_active": false, "kinetic_energy": "O 94%", "motion": "turns SO₄ groups"}, {"frequency_cm-1": -80, "symmetry": "B2u (∥ b)", "relative_intensity": 3, "raman_active": false, "kinetic_energy": "O 89%"}, {"frequency_cm-1": 26, "symmetry": "B1g", "relative_intensity": null, "raman_active": true, "kinetic_energy": "O 100%", "motion": "turns SO₄ groups"}, {"frequency_cm-1": 32, "symmetry": "B2g", "relative_intensity": null, "raman_active": true, "kinetic_energy": "O 91%", "motion": "turns SO₄ groups"}, {"frequency_cm-1": 65, "symmetry": "Au", "relative_intensity": null, "raman_active": false, "kinetic_energy": "Ti 47%, O 40%"}, {"frequency_cm-1": 69, "symmetry": "B3g", "relative_intensity": null, "raman_active": true, "kinetic_energy": "O 88%", "motion": "turns SO₄ groups"}, {"frequency_cm-1": 72, "symmetry": "B1g", "relative_intensity": null, "raman_active": true, "kinetic_energy": "O 87%", "motion": "turns SO₄ groups"}, {"frequency_cm-1": 89, "symmetry": "Au", "relative_intensity": null, "raman_active": false, "kinetic_energy": "O 64%, Ti 29%"}, {"frequency_cm-1": 100, "symmetry": "B3u (∥ a)", "relative_intensity": 0, "raman_active": false, "kinetic_energy": "O 54%, Ti 32%"}, {"frequency_cm-1": 113, "symmetry": "B3g", "relative_intensity": null, "raman_active": true, "kinetic_energy": "O 97%", "motion": "turns SO₄ groups"}, {"frequency_cm-1": 128, "symmetry": "B2u (∥ b)", "relative_intensity": 61, "raman_active": false, "kinetic_energy": "O 51%, Ti 48%"}, {"frequency_cm-1": 135, "symmetry": "Ag", "relative_intensity": null, "raman_active": true, "kinetic_energy": "O 80%, S 19%", "motion": "shifts SO₄ groups"}, {"frequency_cm-1": 139, "symmetry": "B2u (∥ b)", "relative_intensity": 15, "raman_active": false, "kinetic_energy": "O 87%", "motion": "turns SO₄ groups"}, {"frequency_cm-1": 147, "symmetry": "Au", "relative_intensity": null, "raman_active": false, "kinetic_energy": "O 85%, Ti 15%", "motion": "turns SO₄ groups"}, {"frequency_cm-1": 160, "symmetry": "Ag", "relative_intensity": null, "raman_active": true, "kinetic_energy": "O 44%, Ti 40%, S 16%"}, {"frequency_cm-1": 173, "symmetry": "Au", "relative_intensity": null, "raman_active": false, "kinetic_energy": "O 95%"}, {"frequency_cm-1": 174, "symmetry": "B3g", "relative_intensity": null, "raman_active": true, "kinetic_energy": "O 87%"}, {"frequency_cm-1": 175, "symmetry": "B2u (∥ b)", "relative_intensity": 4, "raman_active": false, "kinetic_energy": "O 99%"}, {"frequency_cm-1": 179, "symmetry": "B1u (∥ c)", "relative_intensity": 0, "raman_active": false, "kinetic_energy": "O 81%, S 16%", "motion": "shifts SO₄ groups"}, {"frequency_cm-1": 186, "symmetry": "B3u (∥ a)", "relative_intensity": 1, "raman_active": false, "kinetic_energy": "O 95%", "motion": "turns SO₄ groups"}, {"frequency_cm-1": 195, "symmetry": "B1g", "relative_intensity": null, "raman_active": true, "kinetic_energy": "O 84%, S 15%", "motion": "shifts SO₄ groups"}, {"frequency_cm-1": 196, "symmetry": "Ag", "relative_intensity": null, "raman_active": true, "kinetic_energy": "O 74%", "motion": "shifts SO₄ groups"}, {"frequency_cm-1": 197, "symmetry": "B2g", "relative_intensity": null, "raman_active": true, "kinetic_energy": "O 59%, S 29%", "motion": "shifts SO₄ groups"}, {"frequency_cm-1": 210, "symmetry": "B1u (∥ c)", "relative_intensity": 5, "raman_active": false, "kinetic_energy": "O 77%, Ti 18%"}, {"frequency_cm-1": 235, "symmetry": "B1u (∥ c)", "relative_intensity": 8, "raman_active": false, "kinetic_energy": "O 61%, Ti 36%"}, {"frequency_cm-1": 242, "symmetry": "B3u (∥ a)", "relative_intensity": 0, "raman_active": false, "kinetic_energy": "Ti 51%, O 42%"}, {"frequency_cm-1": 260, "symmetry": "B1u (∥ c)", "relative_intensity": 12, "raman_active": false, "kinetic_energy": "O 61%, Ti 37%"}, {"frequency_cm-1": 261, "symmetry": "B2g", "relative_intensity": null, "raman_active": true, "kinetic_energy": "O 66%, S 25%", "motion": "shifts SO₄ groups"}, {"frequency_cm-1": 271, "symmetry": "B2u (∥ b)", "relative_intensity": 0, "raman_active": false, "kinetic_energy": "O 100%"}, {"frequency_cm-1": 275, "symmetry": "Au", "relative_intensity": null, "raman_active": false, "kinetic_energy": "O 96%"}, {"frequency_cm-1": 279, "symmetry": "B3u (∥ a)", "relative_intensity": 36, "raman_active": false, "kinetic_energy": "Ti 53%, O 45%", "motion": "stretches Ti–O"}, {"frequency_cm-1": 281, "symmetry": "Ag", "relative_intensity": null, "raman_active": true, "kinetic_energy": "O 53%, Ti 39%"}, {"frequency_cm-1": 306, "symmetry": "B3u (∥ a)", "relative_intensity": 12, "raman_active": false, "kinetic_energy": "O 87%"}, {"frequency_cm-1": 346, "symmetry": "B1u (∥ c)", "relative_intensity": 14, "raman_active": false, "kinetic_energy": "O 81%"}, {"frequency_cm-1": 346, "symmetry": "B2g", "relative_intensity": null, "raman_active": true, "kinetic_energy": "Ti 69%, O 28%"}, {"frequency_cm-1": 367, "symmetry": "B3u (∥ a)", "relative_intensity": 0, "raman_active": false, "kinetic_energy": "O 88%"}, {"frequency_cm-1": 399, "symmetry": "B1u (∥ c)", "relative_intensity": 0, "raman_active": false, "kinetic_energy": "O 60%, Ti 36%"}, {"frequency_cm-1": 401, "symmetry": "B2u (∥ b)", "relative_intensity": 1, "raman_active": false, "kinetic_energy": "O 100%", "motion": "bends SO₄ groups"}, {"frequency_cm-1": 407, "symmetry": "Au", "relative_intensity": null, "raman_active": false, "kinetic_energy": "O 99%", "motion": "bends SO₄ groups"}, {"frequency_cm-1": 420, "symmetry": "B3g", "relative_intensity": null, "raman_active": true, "kinetic_energy": "O 81%, Ti 19%", "motion": "bends SO₄ groups"}, {"frequency_cm-1": 428, "symmetry": "B2g", "relative_intensity": null, "raman_active": true, "kinetic_energy": "O 81%, Ti 19%", "motion": "bends SO₄ groups"}, {"frequency_cm-1": 430, "symmetry": "Ag", "relative_intensity": null, "raman_active": true, "kinetic_energy": "O 81%, Ti 19%", "motion": "bends SO₄ groups"}, {"frequency_cm-1": 434, "symmetry": "B1g", "relative_intensity": null, "raman_active": true, "kinetic_energy": "O 100%", "motion": "bends SO₄ groups"}, {"frequency_cm-1": 437, "symmetry": "B1g", "relative_intensity": null, "raman_active": true, "kinetic_energy": "Ti 94%"}, {"frequency_cm-1": 437, "symmetry": "B3u (∥ a)", "relative_intensity": 1, "raman_active": false, "kinetic_energy": "O 99%", "motion": "bends SO₄ groups"}, {"frequency_cm-1": 443, "symmetry": "B1u (∥ c)", "relative_intensity": 0, "raman_active": false, "kinetic_energy": "O 93%", "motion": "bends SO₄ groups"}, {"frequency_cm-1": 444, "symmetry": "B3g", "relative_intensity": null, "raman_active": true, "kinetic_energy": "Ti 76%, O 22%"}, {"frequency_cm-1": 454, "symmetry": "Ag", "relative_intensity": null, "raman_active": true, "kinetic_energy": "Ti 80%, O 19%"}, {"frequency_cm-1": 474, "symmetry": "B2g", "relative_intensity": null, "raman_active": true, "kinetic_energy": "Ti 77%, O 22%"}, {"frequency_cm-1": 475, "symmetry": "B2u (∥ b)", "relative_intensity": 100, "raman_active": false, "kinetic_energy": "O 98%", "motion": "stretches Ti–O"}, {"frequency_cm-1": 475, "symmetry": "Au", "relative_intensity": null, "raman_active": false, "kinetic_energy": "O 99%", "motion": "stretches Ti–O"}, {"frequency_cm-1": 600, "symmetry": "B2u (∥ b)", "relative_intensity": 0, "raman_active": false, "kinetic_energy": "O 69%, S 30%", "motion": "bends SO₄ groups"}, {"frequency_cm-1": 602, "symmetry": "Au", "relative_intensity": null, "raman_active": false, "kinetic_energy": "O 70%, S 29%", "motion": "bends SO₄ groups"}, {"frequency_cm-1": 603, "symmetry": "Ag", "relative_intensity": null, "raman_active": true, "kinetic_energy": "O 67%, S 32%", "motion": "bends SO₄ groups"}, {"frequency_cm-1": 605, "symmetry": "B3g", "relative_intensity": null, "raman_active": true, "kinetic_energy": "O 69%, S 27%", "motion": "bends SO₄ groups"}, {"frequency_cm-1": 607, "symmetry": "B1g", "relative_intensity": null, "raman_active": true, "kinetic_energy": "O 70%, S 25%", "motion": "bends SO₄ groups"}, {"frequency_cm-1": 607, "symmetry": "B3u (∥ a)", "relative_intensity": 0, "raman_active": false, "kinetic_energy": "O 65%, S 33%", "motion": "bends SO₄ groups"}, {"frequency_cm-1": 615, "symmetry": "B1u (∥ c)", "relative_intensity": 0, "raman_active": false, "kinetic_energy": "O 62%, S 37%", "motion": "bends SO₄ groups"}, {"frequency_cm-1": 616, "symmetry": "B2g", "relative_intensity": null, "raman_active": true, "kinetic_energy": "O 67%, S 29%", "motion": "bends SO₄ groups"}, {"frequency_cm-1": 625, "symmetry": "B1u (∥ c)", "relative_intensity": 0, "raman_active": false, "kinetic_energy": "O 63%, S 28%", "motion": "bends SO₄ groups"}, {"frequency_cm-1": 626, "symmetry": "B2g", "relative_intensity": null, "raman_active": true, "kinetic_energy": "O 67%, S 32%", "motion": "bends SO₄ groups"}, {"frequency_cm-1": 632, "symmetry": "Ag", "relative_intensity": null, "raman_active": true, "kinetic_energy": "O 64%, S 30%", "motion": "bends SO₄ groups"}, {"frequency_cm-1": 639, "symmetry": "B3u (∥ a)", "relative_intensity": 0, "raman_active": false, "kinetic_energy": "O 65%, S 28%", "motion": "bends SO₄ groups"}, {"frequency_cm-1": 862, "symmetry": "B3u (∥ a)", "relative_intensity": 26, "raman_active": false, "kinetic_energy": "O 86%", "motion": "stretches Ti–O"}, {"frequency_cm-1": 866, "symmetry": "B1u (∥ c)", "relative_intensity": 62, "raman_active": false, "kinetic_energy": "O 82%", "motion": "stretches Ti–O"}, {"frequency_cm-1": 1058, "symmetry": "B3u (∥ a)", "relative_intensity": 82, "raman_active": false, "kinetic_energy": "O 58%, S 41%", "motion": "stretches S–O antisymmetrically"}, {"frequency_cm-1": 1058, "symmetry": "Ag", "relative_intensity": null, "raman_active": true, "kinetic_energy": "O 59%, S 40%", "motion": "stretches S–O antisymmetrically"}, {"frequency_cm-1": 1073, "symmetry": "B1u (∥ c)", "relative_intensity": 29, "raman_active": false, "kinetic_energy": "O 65%, S 35%", "motion": "stretches S–O antisymmetrically"}, {"frequency_cm-1": 1087, "symmetry": "B2g", "relative_intensity": null, "raman_active": true, "kinetic_energy": "O 74%, S 25%", "motion": "stretches S–O"}, {"frequency_cm-1": 1098, "symmetry": "B3u (∥ a)", "relative_intensity": 0, "raman_active": false, "kinetic_energy": "O 99%", "motion": "stretches S–O symmetrically"}, {"frequency_cm-1": 1101, "symmetry": "Ag", "relative_intensity": null, "raman_active": true, "kinetic_energy": "O 61%, S 39%", "motion": "stretches S–O antisymmetrically"}, {"frequency_cm-1": 1108, "symmetry": "B1u (∥ c)", "relative_intensity": 0, "raman_active": false, "kinetic_energy": "O 94%", "motion": "stretches S–O symmetrically"}, {"frequency_cm-1": 1112, "symmetry": "B2g", "relative_intensity": null, "raman_active": true, "kinetic_energy": "O 83%, S 15%", "motion": "stretches S–O"}, {"frequency_cm-1": 1114, "symmetry": "Ag", "relative_intensity": null, "raman_active": true, "kinetic_energy": "O 98%", "motion": "stretches S–O symmetrically"}, {"frequency_cm-1": 1144, "symmetry": "B2u (∥ b)", "relative_intensity": 57, "raman_active": false, "kinetic_energy": "O 58%, S 42%", "motion": "stretches S–O antisymmetrically"}, {"frequency_cm-1": 1149, "symmetry": "Au", "relative_intensity": null, "raman_active": false, "kinetic_energy": "O 57%, S 42%", "motion": "stretches S–O antisymmetrically"}, {"frequency_cm-1": 1153, "symmetry": "B3g", "relative_intensity": null, "raman_active": true, "kinetic_energy": "O 57%, S 43%", "motion": "stretches S–O antisymmetrically"}, {"frequency_cm-1": 1158, "symmetry": "B1g", "relative_intensity": null, "raman_active": true, "kinetic_energy": "O 56%, S 43%", "motion": "stretches S–O antisymmetrically"}, {"frequency_cm-1": 1196, "symmetry": "B1u (∥ c)", "relative_intensity": 25, "raman_active": false, "kinetic_energy": "O 69%, S 29%", "motion": "stretches S–O antisymmetrically"}, {"frequency_cm-1": 1228, "symmetry": "B3u (∥ a)", "relative_intensity": 5, "raman_active": false, "kinetic_energy": "O 66%, S 32%", "motion": "stretches S–O antisymmetrically"}, {"frequency_cm-1": 1266, "symmetry": "B2g", "relative_intensity": null, "raman_active": true, "kinetic_energy": "O 62%, S 38%", "motion": "stretches S–O antisymmetrically"}]}}, "structure": {"cell": {"a": 11.115, "b": 5.254, "c": 6.585}, "sites": [["Ti", "4c", 0.0563, 0.25, 0.1564], ["S", "4c", 0.3449, 0.25, 0.9768], ["O", "4a", 0, 0, 0], ["O", "4c", 0.2146, 0.25, 0.0205], ["O", "4c", 0.4081, 0.25, 0.1741], ["O", "8d", 0.1257, 0.5189, 0.3641]], "relaxed_in": "r²SCAN", "starting_structure": "a measured one from the Crystallography Open Database"}, "ground_state": {"method": "r²SCAN", "program": "dft", "energy_above_hull_meV_per_atom": 6, "magnetic_order": "none"}, "notes_on_the_results": {"notes": ["The second strongest line, at 1058 cm⁻¹, is 82% as strong as the strongest, so a small error could make them change places. No line or strength counts as a value, since the structure is unstable.", "The Born charges, as means over directions and each element's atoms, are 6.56 for Ti, 5.04 for S and −2.32 for O. A line's dipole needn't follow from the mean Born charges, since their principal values run from 5.53 to 8.26 for Ti and from −7.56 to −0.90 for O.", "An imaginary frequency means that in r²SCAN the crystal would distort along that vibration. Moving the atoms along the vibration at 87i cm⁻¹ would lower the space group to P2_12_12_1.", "The remaining notes are on the crystal's structure and ground state.", "Its volume ends 6% larger than in the measured structure from which it began, which is beyond the usual error.", "The crystal lies 6 meV per atom above another structure of this formula, one from the Materials Project in space group C2/c."]}, "run_times": {"this_property": ["r²SCAN DFPT Γ-point phonons, permittivity and Born charges with their ground state (28 atoms, 48 k-points, further k-points of its own for the field's response): 1.9 min on 16 vCPUs (AMD EPYC)."]}}